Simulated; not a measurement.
{"formula": "SrCoSn3", "space_group": "I4mm", "property": "relaxed structure and formation energy", "method": {"name": "r²SCAN", "program": "dft", "known_error": "On alloys and other crystals with few anions or none in our tests, it missed measured formation enthalpies by 0.05 eV per atom and volumes by 1.5% on average. Its competing phases and elements may have used any of our builds. Put on one zero, their energies agreed within 0.13 meV per atom in nine of ten, but about one magnetic run in fifty ended in another state."}, "notes": ["A learned potential took the relaxation's first steps, and DFT finished it. No distortion of lower symmetry was looked for, except any that an order of spins or orbitals brings, so the crystal may be unstable against one.", "The values with spin–orbit coupling rest on a further run, with no atom moved. All the others leave it out.", "The hull is built from a list of measured and predicted phases of these elements, in the same method. Most of those were relaxed by a learned potential and then loosely by DFT, which in a few left the potential's cell as it was.", "In our tests the cohesive energies of 22 transition metals missed by 0.4 eV per atom on average, and a compound carries its elements' errors in proportion.", "The states at the Fermi level are averaged over about 0.1 eV.", "A label such as Sn1 counts that element's sites, in the structure's order.", "Our list of phases has no other structure of this formula, so none was compared.", "r²SCAN puts the magnetic metals Cr, Fe and Co too low in energy beside many of their compounds, so one that has been made can seem unstable, most of all where that element is among its competing phases. In our tests, the formation energies of CoSb, Co₂P, Zr₂Co, HfCo₂, FeGe, FeSi and Cr₃Si lay about 0.1 to 0.2 eV per atom above measured ones, but those of Pt's alloys with Cr or Fe (CrPt₃, FePt, FePt₃ and Fe₃Pt) lay about as far below. r²SCAN puts grey tin, the reference for Sn, about 0.1 eV per atom too far below white tin, the metal (against the real difference in Mehl et al., arXiv:2010.07168). So a metal's formation energy can be about 0.1 eV too high for each Sn atom, as our fit to measured intermetallics also finds, with a wide scatter. That changes its energy above the hull only where elemental Sn is a competing phase."], "values": {"formation_energy_eV_per_atom": -0.299, "energy_above_hull_meV_per_atom": 63, "cohesive_energy_eV_per_atom": 3.56, "band_gap_eV": 0.0, "states_at_fermi_level_per_eV_per_atom": 0.43, "unenhanced_sommerfeld_coefficient_mJ_per_K2_per_mol_of_atoms": 1.01, "density_g_per_cm3": 6.89, "volume_Å3_per_atom": 24.22, "magnetic_order": "none", "formation_energy_with_spin_orbit_eV_per_atom": -0.299, "band_gap_with_spin_orbit_eV": 0.0, "states_at_fermi_level_with_spin_orbit_per_eV_per_atom": 0.43, "dimensions_of_bonding": 3, "is_polar": true, "nearest_neighbours_Å": {"Co–Sn": 2.44, "Sr–Sn": 3.39}, "neighbours": {"Sr": "12 Sn (4 at 3.39, 4 at 3.60 and 4 at 3.61 Å) and 1 Co at 3.66 Å", "Co": "5 Sn (1 at 2.44 and 4 at 2.53 Å) and 1 Sr at 3.66 Å", "Sn1": "1 Co at 2.44 Å, 4 Sn at 3.14 Å and 4 Sr at 3.39 Å", "Sn2": "2 Co at 2.53 Å (137° apart), 6 Sn (2 at 3.14 and 4 at 3.33 Å) and 4 Sr (2 at 3.60 and 2 at 3.61 Å)"}, "lowest_mixture_of_other_formulas": [{"formula": "SrSn2", "space_group": "P6_3mc", "share_of_atoms": 0.6, "formation_energy_eV_per_atom": -0.604, "structure_is_by_analogy": true}, {"formula": "Co", "share_of_atoms": 0.2}, {"formula": "Sn", "share_of_atoms": 0.2}], "energy_above_that_mixture_meV_per_atom": 63}, "structure": {"cell": {"a": 4.713, "c": 10.904}, "sites": [["Sr", "2a", 0, 0, 0], ["Co", "2a", 0, 0, 0.3359], ["Sn", "2a", 0, 0, 0.5595], ["Sn", "4b", 0, 0.5, 0.2504]], "relaxed_in": "r²SCAN", "before_relaxation": {"source": "a calculated one, made by putting other elements into a structure from the Materials Project or the Crystallography Open Database and relaxing it with the learned potential PET-OMat", "space_group": "I4mm", "cell": {"a": 4.771, "c": 10.918}, "sites": [["Sr", "2a", 0, 0, 0], ["Co", "2a", 0, 0, 0.3341], ["Sn", "2a", 0, 0, 0.5595], ["Sn", "4b", 0, 0.5, 0.2494]]}}, "notes_on_the_results": {"notes": ["The formation energy is relative to fcc Sr (ferromagnetic in r²SCAN, unlike the real metal; the moments lower that metal by about 8 meV per Sr atom), ferromagnetic fcc Co (lower in r²SCAN than its usual form) and grey Sn.", "The relaxed crystal is itself among the listed phases, one built by analogy with a form of SrNiSn₃.", "No lower state came from starting with parallel or opposed spins."]}, "run_times": {"relaxation_and_ground_state": ["r²SCAN single point, 8 runs: from 8 s (5 atoms, 256 k-points, light settings) to 35 s (10 atoms, 128 k-points, spin-polarised, light settings) on 4 vCPUs (AMD EPYC), summing to 2.1 min.", "r²SCAN single point (10 atoms, 128 k-points, spin-polarised, light settings): 15 s on 16 vCPUs (AMD EPYC).", "r²SCAN relaxation (5 atoms, 400 k-points, 4 steps): 17 s on 4 vCPUs (AMD EPYC).", "r²SCAN single point with band energies (5 atoms, 400 k-points, bands at 153 k-points): 26 s on 4 vCPUs (AMD EPYC).", "r²SCAN single point with density of states (5 atoms, 147 k-points, 1,176-point k-mesh for the density of states): 16 s on 4 vCPUs (AMD EPYC).", "r²SCAN+SOC single point with density of states (5 atoms, 147 k-points, 1,176-point k-mesh for the density of states): 15 s on 16 vCPUs (AMD EPYC).", "Together these used 20 vCPU-minutes."]}}